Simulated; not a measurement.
{"formula": "Ca2Pd3Al4Si", "space_group": "P-4m2", "property": "relaxed structure and formation energy", "method": {"name": "r²SCAN", "program": "dft", "known_error": "On alloys and other crystals with few anions or none in our tests, it missed measured formation enthalpies by 0.05 eV per atom and volumes by 1.5% on average. Its competing phases and elements may have used any of our builds. Put on one zero, their energies agreed within 0.13 meV per atom in nine of ten, but about one magnetic run in fifty ended in another state."}, "notes": ["A learned potential took the relaxation's first steps, and DFT finished it. No distortion of lower symmetry was looked for, except any that an order of spins or orbitals brings, so the crystal may be unstable against one.", "The hull is built from a list of measured and predicted phases of these elements, in the same method. Most of those were relaxed by a learned potential and then loosely by DFT, which in a few left the potential's cell as it was.", "In our tests the cohesive energies of 22 transition metals missed by 0.4 eV per atom on average, and a compound carries its elements' errors in proportion.", "The states at the Fermi level are averaged over about 0.1 eV.", "A label such as Pd1 counts that element's sites, in the structure's order.", "The formation energy is relative to fcc Ca, fcc Pd (ferromagnetic in r²SCAN, unlike the real metal; the moments lower that metal by about 10 meV per Pd atom), fcc Al and diamond Si.", "Our list of phases has no other structure of this formula, so none was compared."], "values": {"formation_energy_eV_per_atom": -0.682, "energy_above_hull_meV_per_atom": 112, "cohesive_energy_eV_per_atom": 4.23, "band_gap_eV": 0.0, "states_at_fermi_level_per_eV_per_atom": 0.42, "unenhanced_sommerfeld_coefficient_mJ_per_K2_per_mol_of_atoms": 0.99, "density_g_per_cm3": 4.74, "volume_Å3_per_atom": 18.74, "magnetic_order": "none", "dimensions_of_bonding": 3, "is_polar": false, "nearest_neighbours_Å": {"Pd–Al": 2.51, "Al–Si": 2.54, "Ca–Al": 3.19}, "neighbours": {"Ca": "8 Al (4 at 3.19 and 4 at 3.42 Å), 6 Pd (4 at 3.21 and 2 at 3.40 Å) and 2 Si at 3.40 Å", "Pd1": "4 Al at 2.54 Å, 4 Si at 2.95 Å and 4 Ca at 3.40 Å [distorted cuboctahedron]", "Pd2": "5 Al (1 at 2.51 and 4 at 2.53 Å) and 4 Ca at 3.21 Å", "Al1 and Al2": "4 Pd at 2.53 Å, 4 Al at 2.95 Å and 4 Ca at 3.42 Å [distorted cuboctahedron]", "Al3": "3 Pd (1 at 2.51 and 2 at 2.54 Å), 2 Si at 2.54 Å and 4 Ca at 3.19 Å", "Si": "4 Al at 2.54 Å, 4 Pd at 2.95 Å and 4 Ca at 3.40 Å [distorted cuboctahedron]"}, "lowest_mixture_of_other_formulas": [{"formula": "CaPd2Al3", "space_group": "P6/mmm", "share_of_atoms": 0.8, "formation_energy_eV_per_atom": -0.808}, {"formula": "Ca2PdSi3", "space_group": "P6/mmm", "share_of_atoms": 0.2, "formation_energy_eV_per_atom": -0.733, "structure_is_by_analogy": true}], "energy_above_that_mixture_meV_per_atom": 112}, "structure": {"cell": {"a": 4.166, "c": 10.798}, "sites": [["Ca", "2g", 0, 0.5, 0.2485], ["Pd", "1a", 0, 0, 0], ["Pd", "2g", 0, 0.5, 0.6328], ["Al", "1c", 0.5, 0.5, 0.5], ["Al", "1d", 0, 0, 0.5], ["Al", "2g", 0, 0.5, 0.865], ["Si", "1b", 0.5, 0.5, 0]], "relaxed_in": "r²SCAN", "before_relaxation": {"source": "a calculated one from the Alexandria database", "space_group": "P-4m2", "cell": {"a": 4.213, "c": 10.752}, "sites": [["Ca", "2g", 0, 0.5, 0.2484], ["Pd", "1a", 0, 0, 0], ["Pd", "2g", 0, 0.5, 0.6324], ["Al", "1c", 0.5, 0.5, 0.5], ["Al", "1d", 0, 0, 0.5], ["Al", "2g", 0, 0.5, 0.8649], ["Si", "1b", 0.5, 0.5, 0]]}}, "notes_on_the_results": {"notes": ["No lower state came from starting with parallel spins."]}, "run_times": {"relaxation_and_ground_state": ["The learned potential PET-MAD, first guess at the structure, which DFT may not use (10 atoms): 13 s on 4 vCPUs (Intel Xeon).", "r²SCAN single point, 5 runs (10 atoms): from 15 s (196 k-points, light settings) to 27 s (486 k-points) on 4 vCPUs, summing to 1.8 min.", "r²SCAN relaxation (10 atoms, 196 k-points, 5 steps): 23 s on 4 vCPUs (AMD EPYC).", "r²SCAN relaxation (10 atoms, 486 k-points, 4 steps): 10 s on 16 vCPUs (AMD EPYC).", "r²SCAN single point with band energies (10 atoms, 256 k-points, bands at 126 k-points): 10 s on 16 vCPUs (AMD EPYC).", "Together these used 15 vCPU-minutes."]}}